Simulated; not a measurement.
{"formula": "BaAg10Zn2", "space_group": "Fmmm", "property": "optical response and colour of a metal", "method": {"name": "r²SCAN", "program": "dft", "known_error": "In our tests on 21 metals, its reflectance near 633 nm missed the measured one by 4 percentage points in the median, but by 19 to 28 in copper, TiN and AuAl₂, and in an earlier test by 38 in VN."}, "notes": ["The spectrum is that of independent particles, without local fields or spin–orbit coupling. The free electrons' damping isn't calculated, but taken as 0.1 eV. The transitions between bands are smeared by 0.1 eV, and their lifetimes, which would smooth peaks and dips, are left out.", "A reflectance is a flat surface's at normal incidence, and the colour is that of its mirror reflection in daylight. They and ε are means over polarisations. The film is free-standing and has that mean ε, and the sunlight is AM1.5G. The sphere is far smaller than the wavelength, and a value for a range is a mean over photon energy.", "r²SCAN puts the filled d bands of Ag too high, so any transitions from them begin too low, in a true metal by some tenths of an eV.", "The lowest plasmon is taken as the first energy at which ε₁ rises through zero with an ε₂ under 2, or under 5 if that zero is sharp. The strongest peak of energy loss can lie far higher."], "structure": {"cell": {"a": 5.399, "b": 13.112, "c": 14.074}, "sites": [["Ba", "4a", 0, 0, 0], ["Ag", "8e", 0.25, 0.25, 0], ["Ag", "16m", 0, 0.1123, 0.3783], ["Ag", "16m", 0, 0.1751, 0.1782], ["Zn", "8d", 0.25, 0, 0.25]], "relaxed_in": "r²SCAN", "starting_structure": "a calculated one from the Alexandria database"}, "values": {"unscreened_plasma_energy_of_free_electrons_eV": 4.98, "least_unscreened_plasma_energy_over_polarisations_eV": 4.84, "polarisation_of_plasmon_and_onset": "none, as they are those of the mean ε", "lowest_plasmon_eV": 7.43, "interband_onset_eV": null, "reflectance_percent": {"450 nm": 75, "550 nm": 78, "633 nm": 81, "650 nm": 82}, "permittivity_at_633_nm": {"ε1": -18, "ε2": 10}, "interband_ε2": {"0.5 eV": 107, "0.75 eV": 64, "1 eV": 51, "1.25 eV": 40, "1.5 eV": 24, "2 eV": 9.2, "3 eV": 3.2, "5 eV": 4.9}, "plasmonic_quality_−ε1/ε2_at_633_nm": 1.8, "colour_CIELAB": {"L*": 91, "a*": 1, "b*": 3, "C*": 3}, "sunlight_absorbed_by_an_opaque_piece_percent": 21, "daylight_through_a_10_nm_film_percent": 36, "width_of_hyperbolic_range_eV": 0.0, "absorption_of_a_small_sphere_in_water_um2_per_um3": {"400 to 700 nm": 24, "700 to 1350 nm": 2.5}, "mean_interband_ε2_from_800_to_2500_nm": 53}, "ground_state": {"method": "r²SCAN", "program": "dft", "energy_above_hull_meV_per_atom": 18, "magnetic_order": "none"}, "notes_on_the_results": {"notes": ["The free electrons' plasma energy is 4.98 eV (4.9 along a, 5.1 along b and 4.8 along c). The mean ε₁ first rises through zero at 4.19 eV, but with an ε₂ of 3.8 that is too damped to count as a plasmon. With such a loss a zero counts only if its width is under a fifth of its energy, and this one's width is 3.62 eV. The lowest zero that is sharp, or has little loss, is the plasmon at 7.43 eV. By axis, the lowest plasmons are: 7.49 eV (a zero at 4.26 eV is too damped) along a, 7.53 eV (a zero at 3.91 eV is too damped) along b and 7.24 eV (a zero at 4.47 eV is too damped) along c.", "Up to 8 eV, the mean ε₂ of the transitions between bands has a local peak of 5.0 at 4.9 eV. It is already over 1 at 0.3 eV, the lowest energy that is looked at, so no onset is given. A clear window, in which it stays under 1 just above the plasmon, is looked for only where the plasmon lies under 5 eV.", "At 633 nm, depending on the polarisation, it reflects 81% along a, 84% along b and 78% along c, a contrast of 6 points.", "Between 0.5 and 5 eV, a small sphere of it in water absorbs with its most prominent peak at 3.36 eV, where its cross-section for each volume is 148 μm² per μm³ and ε is −3.2 + 1.7i for the polarisation that absorbs most. The sphere's plasmon needs ε₁ near −3.5 and a small ε₂.", "From 3.91 eV to 5.15 eV, ε₁ is negative for one polarisation and positive for another, and that is the widest of several such stretches. But to count as hyperbolic it has to be larger in size than ε₂ in both, and no such range is 0.05 eV wide. Within that stretch it comes nearest at 4.81 eV, where ε is −0.83 + 5.3i along a, 0.72 + 4.6i along b and −0.21 + 5.0i along c."]}, "run_times": {"this_property": ["r²SCAN single point with independent-particle optics (13 atoms, 256 k-points, 128-point k-mesh for the optics, 191 bands, k·p interpolation between the k-points): 3.0 min on 4 vCPUs (Intel Xeon)."]}}